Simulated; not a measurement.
{"formula": "CrNbSe5", "space_group": "P2_1/m", "property": "surface energy and work function", "of": {"face": "(0 0 1)", "termination": "half a plane of Se, with NbSe at 1.24 Å beneath it as cut"}, "method": {"name": "r²SCAN+rVV10 on a slab", "program": "dft", "known_error": "In our r²SCAN tests on four faces of Fe and Ni, work functions were 0.25 to 1.0 eV too low, and Fe's mean surface energy matched measurement; other magnets' are untested."}, "notes": ["The slab was started in the crystal's magnetic order, and no other was tried at the face.", "The surface stress is rough: in our test on one face of a metal, it went from 0.8 to 1.9 N/m with the mesh and the thickness.", "Layers, chains or molecules can stay where the learned potential left them, with forces under the limit, so the outer atoms' moves are unsure.", "The moments are sizes, for each element's outermost atoms, however deep those lie. Each is within a sphere whose radius is about 0.4 of its atom's shortest bond, so a change in that bond at the face changes the value by that alone.", "The cut leaves half of one plane on each side, and a face that ends in a whole plane can have very different values.", "The cut breaks 6.2 Nb–Se (2.75 Å) bonds per nm², for the two new faces together.", "The slab is bare and stoichiometric. A learned potential (PET-OMat) chose its cut and starting positions, from which r²SCAN+rVV10 relaxed it, with its middle held. A reconstruction may have been missed, and no other thickness was tried.", "The remaining notes are on the crystal's structure and ground state.", "Without a U, r²SCAN+rVV10 can turn an insulating sulfide or selenide with moments into a metal, as r²SCAN did GaV₄S₈ in our tests, though most such metals had no gap in HSE06 either.", "r²SCAN+rVV10 can give a metal moments that are too large, or that the real one lacks, and can choose the wrong order."], "caution": "The crystal's structure or ground state is in some doubt; see the notes after the results.", "structure": {"cell": {"a": 9.153, "b": 3.539, "c": 10.469, "beta": 116.8}, "sites": [["Cr", "2e", 0.0736, 0.25, 0.3949], ["Nb", "2e", 0.7645, 0.25, 0.8619], ["Se", "2e", 0.019, 0.25, 0.1347], ["Se", "2e", 0.1393, 0.25, 0.6513], ["Se", "2e", 0.3356, 0.25, 0.0041], ["Se", "2e", 0.4757, 0.25, 0.2579], ["Se", "2e", 0.7201, 0.25, 0.5856]], "relaxed_in": "r²SCAN+rVV10", "starting_structure": "a calculated one from the Materials Project", "slab": {"atoms": 28, "thickness_A": 18.7, "surface_cell": {"a": 3.54, "b": 9.15, "gamma": 90.0}}}, "values": {"surface_energy_J_per_m2": 0.45, "work_function_eV": 4.74, "tensile_surface_stress_averaged_over_directions_N_per_m": 0.8, "outer_atoms_move_out_from_slab_middle_A": {"Se": -0.11}, "moment_within_spheres_of_topmost_atoms_μB": {"Cr": 2.84}, "their_moment_within_spheres_in_the_crystal_μB": {"Cr": 2.81}}, "ground_state": {"method": "r²SCAN+rVV10", "program": "dft", "energy_above_hull_meV_per_atom": 0, "magnetic_order": "ferromagnetic", "kind_of_order_is_decided_in_this_method": false}, "notes_on_the_results": {"notes": ["The remaining notes are on the crystal's structure and ground state.", "The magnetic order is undecided, since the lowest states are too close to rank with confidence."]}, "run_times": {"this_property": ["The learned potential PET-OMat, first guess at the structure, which DFT may not use (14 atoms): 10 s on 4 vCPUs (Intel Xeon).", "The learned potential PET-OMat, screening and relaxations of candidate slabs, 3 runs (at most 96 atoms): from 68 s (1 face) to 4.7 min (14 faces) on 16 vCPUs, summing to 7.8 min.", "r²SCAN+rVV10 relaxation in a fixed cell (28 atoms, 44 k-points, spin-polarised, cell with vacuum, 6 steps): 96 s on 16 vCPUs (AMD EPYC).", "r²SCAN+rVV10 single point, 2 runs (spin-polarised): 53 s (14 atoms, 768 k-points) and 95 s (28 atoms, 96 k-points, cell with vacuum) on 16 vCPUs.", "r²SCAN+rVV10 relaxation in a fixed cell, 2 runs (spin-polarised, cell with vacuum): 99 s (28 atoms, 44 k-points, 7 steps) and 3.3 min (42 atoms, 33 k-points, 8 steps) on 16 vCPUs (AMD EPYC).", "r²SCAN+rVV10 single point, 4 runs (spin-polarised): from 73 s (14 atoms, 672 k-points) to 3.4 min (42 atoms, 64 k-points, cell with vacuum) on 16 vCPUs (AMD EPYC), summing to 7.4 min.", "Together these used 6.5 vCPU-hours.", "These runs were for 3 cuts of its faces together."]}}